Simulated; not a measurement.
{"material": "amorphous Si₅₀Mg₂₇Y₂₃ oxide", "nominal_atomic_percent": {"Mg": 10.33, "O": 61.76, "Si": 19.12, "Y": 8.8}, "how_its_cells_were_made": "The learned potential PET-MAD-S 1.6 cooled 6 melts of about 99 atoms (starting temperature 3800 to 4200 K) at 83 to 93 K/ps, with its pressure corrected to DFT's, to 45% of their starting temperature, and then to 300 K in a few ps. VASP, in r²SCAN+rVV10 without spin, then relaxed each glass's atoms and volume at 0 K. Springs kept the hot anions from pairing. So fast a quench leaves more disorder than a real glass has, and the composition may really crystallise or unmix.", "cell": "Number 3 of 6. One cell's values scatter about the glass's.", "atoms_in_the_cell": {"Mg": 11, "O": 61, "Si": 19, "Y": 8}, "structure": {"method": "A learned potential's quench, last relaxed in r²SCAN+rVV10 by our DFT code.", "cubic_cell_side_angstrom": 10.587, "positions_angstrom": {"Mg": [[6.86, 8.68, 5.55], [0.84, 0.54, 5.34], [1.52, 2.18, 2.45], [5.44, 6.12, 3.89], [1.33, 6.33, 10.55], [3.54, 7.79, 9.11], [8.84, 7.45, 7.37], [9.18, 0.5, 7.97], [6.57, 0.6, 1.0], [6.66, 4.24, 5.8], [5.42, 4.79, 8.82]], "O": [[7.37, 6.89, 0.04], [3.22, 6.65, 0.13], [9.64, 0.32, 4.17], [2.9, 3.5, 1.84], [7.26, 5.83, 4.6], [6.83, 7.7, 7.21], [1.3, 5.17, 8.97], [8.04, 1.93, 0.78], [0.25, 1.18, 7.12], [5.59, 5.29, 6.94], [1.57, 2.81, 8.52], [8.82, 5.84, 8.62], [3.65, 7.23, 7.21], [8.5, 3.99, 6.55], [6.7, 0.69, 8.07], [2.98, 4.41, 6.94], [5.72, 10.37, 5.84], [7.24, 1.77, 3.78], [5.01, 8.24, 0.3], [3.73, 4.01, 9.37], [6.79, 9.2, 9.41], [4.43, 9.55, 8.31], [8.85, 7.84, 5.4], [1.85, 1.79, 4.27], [2.26, 7.71, 4.53], [2.91, 1.19, 6.83], [5.24, 0.69, 10.18], [8.09, 1.11, 6.11], [3.96, 5.91, 2.4], [1.49, 8.33, 9.33], [1.3, 5.55, 1.96], [7.24, 9.17, 3.78], [2.93, 0.81, 1.69], [0.36, 7.14, 7.18], [9.99, 6.45, 0.38], [5.23, 10.25, 2.32], [10.52, 2.77, 1.34], [9.75, 9.2, 8.13], [5.79, 2.37, 1.64], [5.42, 4.01, 4.14], [7.42, 9.47, 1.38], [0.44, 4.2, 6.37], [5.52, 7.6, 2.49], [5.73, 2.49, 6.3], [9.61, 1.93, 9.4], [10.13, 0.19, 0.85], [9.81, 5.4, 4.49], [4.63, 1.72, 3.7], [5.17, 7.52, 5.38], [1.95, 0.53, 9.35], [2.53, 4.71, 4.21], [3.19, 9.98, 3.96], [9.53, 2.85, 4.45], [7.32, 3.96, 2.39], [8.97, 7.03, 2.84], [3.02, 8.41, 1.92], [0.88, 9.27, 2.71], [5.39, 6.79, 8.93], [1.54, 9.47, 6.81], [6.14, 3.72, 10.24], [8.5, 4.45, 0.24]], "Si": [[6.23, 7.78, 9.91], [6.43, 1.07, 6.49], [8.62, 1.49, 4.58], [2.25, 8.72, 3.33], [2.45, 4.17, 8.43], [5.68, 10.33, 8.95], [6.31, 9.02, 2.49], [9.66, 1.7, 0.43], [9.71, 4.09, 5.49], [7.2, 3.42, 0.83], [2.65, 4.92, 2.61], [0.66, 8.58, 7.86], [1.7, 1.26, 7.92], [8.63, 6.63, 4.38], [6.08, 2.83, 3.22], [4.12, 7.27, 1.38], [5.38, 6.9, 6.97], [8.65, 6.01, 10.19], [3.94, 0.47, 2.95]], "Y": [[9.79, 4.98, 2.13], [9.24, 9.27, 2.69], [4.07, 2.48, 0.23], [1.56, 9.89, 0.42], [1.88, 6.08, 5.98], [3.69, 9.33, 6.21], [10.04, 3.9, 8.35], [3.46, 2.86, 5.32]]}}, "density": {"method": "The volume that VASP's r²SCAN+rVV10 gave after the learned potential's quench.", "known_error": "It was 4% from the measured density (root mean square) in 45 oxide glasses and dense films.", "g_per_cm3": 3.48}, "thermal_conductivity": {"method": "Calculated by the harmonic theory of Allen and Feldman, in r²SCAN+rVV10 without spin, by our plane-wave PAW DFT code. That relaxed the cell's atoms again at its volume, to 0.003 eV/Å, and found its force constants by perturbation theory, at 500 eV and Γ. They were interpolated to 4×4×4 wavevectors, with the long-ranged forces of the Born charges. A mode's diffusivity sums its couplings to the others by the heat flux, and we gave that sum's delta function a Gaussian's standard deviation of 1.4 meV, which is four spacings of the lower half of the modes. The modes have Bose–Einstein statistics, and the structure is frozen at every temperature. Anharmonicity, the long free paths of sound waves, any electrons' heat and a film's interfaces are left out.", "known_error": "It usually reads low, and it failed its check on films. For about 55 bulk oxide glasses at room temperature, it gave a median 0.8 of the measured value, and 0.65 to 1.1 for eight in ten. About a quarter of those were measured as diffusivities, which we multiplied by our own heat capacities. For 19 oxide and nitride films the median was 0.8 too, but that range was 0.5 to 1.6, and it predicted the changes between one laboratory's films no better than assuming none. In–Zn and In–Ga–Zn oxides read 0.45 to 0.75, and no oxide of Hf or Zr could be checked. Other temperatures are nearly unchecked, and the cold values can be much lower still, as Si₃N₄'s was at 100 K.", "at_300_k_w_per_m_k": 0.92, "along_x_y_and_z_at_300_k_w_per_m_k": [0.873, 0.945, 0.943], "by_temperature_w_per_m_k": {"100 K": 0.444, "150 K": 0.632, "200 K": 0.762, "250 K": 0.854, "300 K": 0.92, "400 K": 1.01, "500 K": 1.06, "600 K": 1.09}}, "dielectric_response": {"method": "Perturbation theory in r²SCAN+rVV10 by our DFT code, on a shifted 2×2×2 mesh, with the ions' part from the harmonic modes at Γ. One soft mode can dominate that part in a cell.", "known_error": "These weren't themselves checked against measurements. In 356 oxide cells both constants were a median 2% above those of a method in VASP, whose static constant erred by about 25% against measured oxides. That one was 1.6 to 1.8 times too high for five of nine films with much La or Zr, and only 0.4 to 0.6 of the four highest measured constants, those of Nb₂O₅, SrTa₂O₆, LaLuO₃ and a bismuth borate.", "electronic_dielectric_constant": 2.91, "static_dielectric_constant": 9.7, "mean_born_charges_e": {"Mg": 2.06, "O": -1.85, "Si": 3.22, "Y": 3.66}}, "run_times": ["r²SCAN+rVV10 relaxation, perturbation theory with a field and Allen–Feldman sums in our DFT code (99 atoms): 459 s on 16 vCPUs (AMD EPYC)."]}